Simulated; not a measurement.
{"formula": "Mg3Au7", "space_group": "C2/m", "property": "relaxed structure and formation energy", "method": {"name": "r²SCAN", "program": "dft", "known_error": "On alloys and other crystals with few anions or none in our tests, it missed measured formation enthalpies by 0.05 eV per atom and volumes by 1.5% on average. Its competing phases and elements may have used any of our builds. Put on one zero, their energies agreed within 0.13 meV per atom in nine of ten, but about one magnetic run in fifty ended in another state."}, "notes": ["A learned potential took the relaxation's first steps, and DFT finished it. No distortion of lower symmetry was looked for, except any that an order of spins or orbitals brings, so the crystal may be unstable against one.", "The values with spin–orbit coupling rest on a further run, with no atom moved. All the others leave it out.", "The hull is built from a list of measured and predicted phases of these elements, in the same method. Most of those were relaxed by a learned potential and then loosely by DFT, which in a few left the potential's cell as it was.", "In our tests the cohesive energies of 22 transition metals missed by 0.4 eV per atom on average, and a compound carries its elements' errors in proportion.", "The states at the Fermi level are averaged over about 0.1 eV.", "A label such as Mg1 counts that element's sites, in the structure's order.", "The formation energy is relative to hcp Mg and fcc Au.", "Our list of phases has no other structure of this formula, so none was compared."], "structure": {"cell": {"a": 14.84, "b": 4.189, "c": 5.753, "beta": 104.09}, "sites": [["Mg", "2a", 0, 0, 0], ["Mg", "4i", 0.1964, 0, 0.6237], ["Au", "2c", 0, 0, 0.5], ["Au", "4i", 0.2001, 0, 0.1263], ["Au", "4i", 0.3963, 0, 0.6866], ["Au", "4i", 0.4, 0, 0.1906]], "relaxed_in": "r²SCAN", "before_relaxation": {"source": "a calculated one from the Alexandria database", "space_group": "C2/m", "cell": {"a": 15.086, "b": 4.247, "c": 5.793, "beta": 105.56}, "sites": [["Mg", "2a", 0, 0, 0], ["Mg", "4i", 0.1963, 0, 0.6258], ["Au", "2c", 0, 0, 0.5], ["Au", "4i", 0.1994, 0, 0.1287], ["Au", "4i", 0.396, 0, 0.6841], ["Au", "4i", 0.3996, 0, 0.1883]]}}, "values": {"formation_energy_eV_per_atom": -0.437, "energy_above_hull_meV_per_atom": 13, "cohesive_energy_eV_per_atom": 3.35, "band_gap_eV": 0.0, "states_at_fermi_level_per_eV_per_atom": 0.27, "unenhanced_sommerfeld_coefficient_mJ_per_K2_per_mol_of_atoms": 0.63, "density_g_per_cm3": 13.9, "volume_Å3_per_atom": 17.34, "magnetic_order": "none", "formation_energy_with_spin_orbit_eV_per_atom": -0.445, "band_gap_with_spin_orbit_eV": 0.0, "states_at_fermi_level_with_spin_orbit_per_eV_per_atom": 0.28, "dimensions_of_bonding": 3, "is_polar": false, "nearest_neighbours_Å": {"Mg–Au": 2.78, "Au–Au": 2.87}, "neighbours": {"Mg1": "12 Au (4 at 2.88, 4 at 2.93 and 4 at 2.94 Å) [cuboctahedron]", "Mg2": "10 Au at 2.78 to 2.90 Å and 2 Mg at 3.17 Å [cuboctahedron]", "Au1": "4 Mg (2 at 2.83 and 2 at 2.88 Å) and 8 Au (4 at 2.91 and 4 at 2.95 Å) [cuboctahedron]", "Au2": "5 Mg (2 at 2.78 and 3 at 2.88 Å) and 7 Au at 2.89 to 3.12 Å [cuboctahedron]", "Au3": "7 Au at 2.87 to 2.95 Å and 5 Mg (2 at 2.88, 1 at 2.90 and 2 at 2.94 Å) [cuboctahedron]", "Au4": "8 Au at 2.87 to 2.93 Å and 4 Mg (2 at 2.88 and 2 at 2.93 Å) [cuboctahedron]"}, "lowest_mixture_of_other_formulas": [{"formula": "MgAu3", "space_group": "Cmcm", "share_of_atoms": 0.667, "formation_energy_eV_per_atom": -0.408, "structure_is_from": "the Materials Project"}, {"formula": "Mg2Au3", "space_group": "I4/mmm", "share_of_atoms": 0.333, "formation_energy_eV_per_atom": -0.533, "structure_is_from": "Alexandria"}], "energy_above_that_mixture_meV_per_atom": 13}, "notes_on_the_results": {"notes": ["The relaxed crystal is itself among the listed phases, one from Alexandria.", "No lower state came from starting with parallel spins."]}, "run_times": {"relaxation_and_ground_state": ["The learned potential PET-MAD, first guess at the structure, which DFT may not use (10 atoms): 12 s on 4 vCPUs (AMD EPYC).", "r²SCAN single point, 2 runs (10 atoms): 13 s (64 k-points, spin-polarised) and 13 s (200 k-points, light settings) on 4 vCPUs (AMD EPYC).", "r²SCAN single point, 3 runs (10 atoms): from 5 s (200 k-points, spin-polarised, light settings) to 10 s (576 k-points) on 16 vCPUs (AMD EPYC), summing to 23 s.", "r²SCAN relaxation, 2 runs (10 atoms, 5 steps): 8 s (243 k-points) and 23 s (576 k-points) on 16 vCPUs (AMD EPYC).", "r²SCAN single point with band energies (10 atoms, 280 k-points, bands at 383 k-points): 10 s on 16 vCPUs (AMD EPYC).", "r²SCAN single point with density of states (10 atoms, 135 k-points, 1,080-point k-mesh for the density of states): 12 s on 16 vCPUs (AMD EPYC).", "r²SCAN+SOC single point with density of states (10 atoms, 135 k-points, 1,080-point k-mesh for the density of states): 45 s on 16 vCPUs (AMD EPYC).", "Together these used 35 vCPU-minutes."]}}